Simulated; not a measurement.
{"what": "Modifying a surface, as before an etch: added HF, on fluorinated MgO(111), with 13.1 bridging F per nm²", "coverage": "8 HF molecules in the cell, which is 8.7 per nm², or 2/3 for each (1×1) cell of the unreconstructed face", "series": "The coverage changes, through 1, 2, 4, 6 and 8 in the cell.", "method": "Plane-wave PAW DFT in our DFT code, with a smooth cutoff centred on 570 eV, a Γ-centred 2×2 mesh, a dipole correction, and Gaussian smearing of 0.02 eV, extrapolated to zero. Slabs and gases were relaxed in r²SCAN+rVV10. RPBE, rev-vdW-DF2 and HSE06 are single points on the r²SCAN+rVV10 structures and lattice, and of those only rev-vdW-DF2 has dispersion. The cell keeps the untreated lattice, so a modified layer can be strained. Energies have no zero-point, thermal or spin–orbit terms, and none is a barrier. Each slab's energy had a search for lower electronic states, spin-polarised ones included (a lighter one in HSE06). Each gas is the lowest of a few shapes, in each functional's own lowest spin, which needn't be the measured ground state.", "starting_surface": "Mg₃₆F₂₄O₂₄, over 91.5 Å². The slab was cut from the bulk crystal, with 3 layers of Mg, of which the lowest is held. Its outer plane is of F. Its back has the same ending, which is held too.", "search": "Basin hopping with short anneals, on the learned potentials PET-MAD-XS and PET-MAD-S (1.6), which have no spin, tried 17,065 structures, with the added atoms on the surface, in its bonds and beneath it. From the lowest, 200 more were tried on another learned potential. The lowest structures at a neighbouring coverage (after a further search) were also tried here, first on a learned potential. The surface's own atoms could move, but none was added or lost. A structure didn't count if a molecule had come off (but for a hydride that hydrogen bonds hold), if two like added atoms had bonded, if one lay among the held atoms, or if it stood over 6 Å above the starting top. DFT calculated 20 of them and relaxed 13, with PET-MAD-S choosing the optimiser's steps. The lowest in this cell needn't be the real surface's form, nor one that it can reach.", "known_errors": "This surface's values haven't been checked against measurements. On elemental metals, r²SCAN+rVV10 overbound 14 measured adatoms by a mean 12% of their bonds (0.41 eV), and RPBE erred by 5%. Against nine measured enthalpies of reactions among main-group gases, the bare electronic energies were off by a mean 2% (0.16 eV) in r²SCAN+rVV10, 8% in RPBE, 5% in rev-vdW-DF2 and 2% in HSE06. Against four of tungsten's fluorides, which also lack spin–orbit coupling, r²SCAN+rVV10 overbound by a mean 7% (0.9 eV). Removal energies haven't been checked against measurements, and aren't etch rates. They can jump by several eV between coverages, with how well the hole heals. Of about 1,600 whose remaining atoms another calculation also reached, a fifth were over 10% lower with the rest in its lowest known form. RPBE's removal energies can be far below the others'. In one test each on Si, TiN and HfO₂, relaxing the slabs in RPBE at its own volume raised them by 1, 5 and 19% (up to 0.65 eV), which closed under a fifth of that difference. A second search, twice as hard and from another seed, ended over 0.05 eV a cell above or below the first in 3 of 78 plain overlayers, and in 33 of 76 rebuilt layers. Those 33 differed by a median 3% of the mean reaction energy (0.04 eV), and four by over 10%. On the same structures and one k-point, VASP differed from our DFT code by a mean 0.7% in both 173 reaction energies (0.01 eV) and 100 removal energies (0.03 eV). Lower structures can still have been missed. A rebuilt layer's shift of levels depends on the structure that its search ended in, which all the methods share. In 76 such layers a second search moved it by a mean 22% (0.24 eV) in r²SCAN+rVV10, and by up to 2 eV, with a change of sign. It moved 78 plain overlayers' shifts by a mean 4%, and seven of those by 0.05 to 0.5 eV.", "lowest_structure_in_r²SCAN+rVV10": "Back bonds broken in the cell: 32. Added atoms that lie beneath a neighbour, other than H on N, O or a halogen: 6. Atoms other than H, N, O, S and halogens that lie over 1.2 Å from the starting places that they best match: 6 Mg (up to 2.3 Å; 6 lifted by over 1.5 Å, and at most 2.3). Still whole: 0 of the 8 HF. Formed, and still on the surface: 2 H₂O (2 bonded to an atom of the surface).", "reaction_energies_eV (negative is downhill)": [{"reaction": "HF(g) → HF(surface, split or whole)", "mean_from_the_starting_surface": {"r²SCAN+rVV10": -1.29, "RPBE": -1.16, "rev-vdW-DF2": -1.23, "HSE06": -1.17}, "methods_on_its_sign": "they agree", "mean_from_6_to_8_in_the_cell": {"r²SCAN+rVV10": -1.38, "RPBE": -1.5, "rev-vdW-DF2": -1.36, "HSE06": -1.36}}], "taking_off_an_atom": {"about": "The energy to take one atom of the surface into the gas, alone or with ligands from within 5 Å. PET-MAD-S ranked up to 12 unlike atoms that have enough within that reach, mostly with only their own and the nearest others, and DFT relaxed what the easiest of those left behind. That had no further search, so each value is an upper bound on its reaction's energy in this cell. A lone atom was taken from a modified site. Bonds and moves are net changes, since a like atom can drop into the hole. Only these products were tried.", "from_this_surface": [{"leaves_as": "MgF₂(g)", "its_unpaired_electrons_in_r²SCAN+rVV10": 0, "energy_eV": {"r²SCAN+rVV10": 5.17, "RPBE": 3.84, "rev-vdW-DF2": 4.6, "HSE06": 4.57}, "methods_on_the_sign": "they agree", "bonds_cut": {"Mg–F": 5, "Mg–O": 1}, "net_bonds_gained_by_the_rest": {"Mg–O": 1}, "its_ligands": "It had 2 of its 2 ligands already.", "atoms_tried": 3, "largest_move_of_the_rest_Å": 3.38}, {"leaves_as": "H₂O(g)", "its_unpaired_electrons_in_r²SCAN+rVV10": 0, "energy_eV": {"r²SCAN+rVV10": 1.28, "RPBE": 0.65, "rev-vdW-DF2": 1.13, "HSE06": 0.94}, "methods_on_the_sign": "they agree", "bonds_cut": {"Mg–O": 1}, "its_ligands": "It had 2 of its 2 ligands already.", "atoms_tried": 4, "largest_move_of_the_rest_Å": 0.35}]}, "the_modified_layer": {"about": "All in r²SCAN+rVV10, as means over each group. For the surface's own atoms, two numbers are the values before and after the modification. Bonds are judged by distance. A back bond joins two of the starting surface's atoms, other than H and terminal groups, and counts as broken once it's 25% longer or another atom has gone into it. ICOHP (more negative for a stronger covalent bond, and not a bond energy) and the bond order ICOBI come from our DFT code's own, still provisional projection, and compare only between bonds of the same elements. Bader's charges are left out where their basins are in doubt. Löwdin's depend on the projection, and show only trends. An H on an anion can lie near enough to Mg to count as bonded to it, here and in the removals, which is only a contact.", "added_atoms": [{"atoms": "6 F, bonded to 4 Mg, with at least one of those over 0.6 Å above it", "height_over_those_Å": 0.44, "Bader_charge_e": -0.93, "Löwdin_charge_e": -0.77, "F–Mg": {"length_Å": 2.088, "range_Å": [2.01, 2.32], "ICOHP_eV": -1.03, "ICOBI": 0.08}}, {"atoms": "2 F, bonded to 2 Mg", "height_over_those_Å": 0.96, "Bader_charge_e": -0.9, "Löwdin_charge_e": -0.79, "F–Mg": {"length_Å": 1.92, "ICOHP_eV": -1.42, "ICOBI": 0.12}}, {"atoms": "8 H, bonded to 1 O", "height_over_those_Å": 0.41, "Bader_charge_e": 0.6, "Löwdin_charge_e": 0.41, "H–O": {"length_Å": 0.967, "ICOHP_eV": -9.26, "ICOBI": 0.78}}], "lowest_and_highest_added_atom_over_the_starting_top_Å": [-2.36, 3.22], "mean_distance_to_the_nearest_like_added_atom_Å": {"F": 3.35, "H": 2.19}, "the_surface's_atoms": [{"atoms": "12 Mg, bonded to 1 F of the added atoms", "rise_Å": 0.05, "Bader_charge_e": [1.75, 1.76], "change_of_Löwdin_charge_e": 0.01, "back_bonds_an_atom": {"before": 6.0, "kept": 5.0, "broken": 1.0}, "kept_back_bonds": {"to": "F, O", "length_Å": [2.058, 2.063], "ICOHP_eV": [-1.35, -1.36], "ICOBI": [0.129, 0.136]}}, {"atoms": "4 lifted Mg, bonded to 1 F of the added atoms", "rise_Å": 2.18, "Bader_charge_e": [1.76, 1.78], "change_of_Löwdin_charge_e": 0.05, "back_bonds_an_atom": {"before": 6.0, "kept": 4.5, "broken": 1.5}, "kept_back_bonds": {"to": "F, O", "length_Å": [2.009, 2.027], "ICOHP_eV": [-1.31, -1.29], "ICOBI": [0.116, 0.12]}}, {"atoms": "6 Mg, bonded to 2 F of the added atoms", "rise_Å": -0.07, "Bader_charge_e": [1.74, 1.75], "change_of_Löwdin_charge_e": 0.03, "back_bonds_an_atom": {"before": 6.0, "kept": 4.0, "broken": 2.0}, "kept_back_bonds": {"to": "O", "length_Å": [2.098, 2.05], "ICOHP_eV": [-1.39, -1.53], "ICOBI": [0.141, 0.156]}}, {"atoms": "4 lifted O, bonded to 1 H of the added atoms", "rise_Å": 4.5, "Bader_charge_e": [-1.73, -1.42], "change_of_Löwdin_charge_e": 0.33, "back_bonds_an_atom": {"before": 6.0, "kept": 2.0, "broken": 4.0}, "kept_back_bonds": {"to": "Mg", "length_Å": [2.101, 1.961], "ICOHP_eV": [-1.3, -1.71], "ICOBI": [0.135, 0.186]}}, {"atoms": "2 lifted O, bonded to 2 H of the added atoms", "rise_Å": 4.6, "Bader_charge_e": [-1.73, -1.27], "change_of_Löwdin_charge_e": 0.64, "back_bonds_an_atom": {"before": 6.0, "kept": 1.0, "broken": 5.0}, "kept_back_bonds": {"to": "Mg", "length_Å": [2.101, 2.131], "ICOHP_eV": [-1.3, -1.3], "ICOBI": [0.135, 0.131]}}], "broken_back_bonds_in_the_cell": 32}, "levels_eV": {"about": "The edges are the highest filled and lowest empty levels on the mesh, from the vacuum over the top face. The whole slab's are often states of its untreated back, so the upper half's take only levels with a third or more of their weight above about the starting slab's middle, and can jump by 1 eV or more as a level crosses that share. They are a thin slab's, which may be surface states, and aren't the bulk's ionisation energy or electron affinity.", "edges": {"r²SCAN+rVV10": {"before": {"whole_slab": [-8.13, -1.89], "upper_half": [-8.13, -1.89]}, "after": {"whole_slab": [-6.76, -1.31], "upper_half": [-6.76, -1.31]}}, "HSE06": {"before": {"whole_slab": [-8.96, -1.81], "upper_half": [-8.96, -1.81]}, "after": {"whole_slab": [-7.53, -1.19], "upper_half": [-7.53, -1.19]}}}, "rise_of_the_vacuum_level_over_the_held_atoms'_potential": {"r²SCAN+rVV10": -1.39, "RPBE": -1.32, "rev-vdW-DF2": -1.35, "HSE06": -1.45}}, "other_structures": {"others_that_r²SCAN+rVV10_relaxed_to_within_0.01_to_0.2_eV_a_cell": 2}, "structure": {"about": "Relaxed in r²SCAN+rVV10, in Cartesian Å, and without its 24 deepest atoms.", "cell": [[10.276, 0.0, 0.0], [-5.138, 8.899, 0.0], [0.0, 0.0, 26.0]], "added": ["H -2.49 7.50 11.99", "H 2.60 4.56 11.99", "H 7.70 1.48 11.97", "H -0.08 5.79 11.93", "H 3.59 1.69 11.20", "H 4.80 6.93 11.20", "H 6.16 6.30 11.11", "H 2.37 2.56 11.11", "F 5.16 2.98 10.95", "F 0.00 0.03 10.95", "F 5.11 2.90 6.43", "F 5.09 8.84 6.43", "F -2.60 7.35 6.43", "F 2.53 4.39 6.43", "F -0.04 5.87 6.42", "F 7.67 1.42 6.42"], "others": ["O 5.22 6.05 11.20", "O 2.62 1.61 11.20", "O 0.21 6.31 11.18", "O 7.94 1.89 11.14", "O -2.61 7.40 11.05", "O 2.58 4.41 11.05", "Mg 4.31 4.48 10.08", "Mg 1.72 0.04 10.08", "Mg 1.60 5.73 9.95", "Mg -0.98 7.22 9.95", "Mg 6.75 2.79 9.91", "Mg 9.31 1.31 9.91", "F 3.38 6.00 9.07", "F -1.64 8.90 9.07", "F 0.82 1.57 9.07", "F 6.08 4.47 9.07", "F 0.83 7.37 9.01", "F 8.54 2.93 8.96", "F 5.99 1.41 8.77", "F 3.36 8.86 8.77", "F 0.80 4.42 8.76", "F -1.72 5.87 8.76", "F 3.46 3.04 8.74", "F -4.24 7.48 8.74", "Mg 4.22 1.39 7.84", "Mg 4.23 7.32 7.84", "Mg 1.67 2.88 7.83", "Mg 6.79 5.85 7.83", "Mg 1.61 8.73 7.83", "Mg -0.95 4.30 7.81", "O 5.19 6.03 6.57", "O 2.62 1.58 6.57", "O 5.18 0.09 6.55", "O 2.62 7.50 6.55", "O 0.05 3.05 6.54", "O -2.52 4.54 6.54", "Mg 3.44 0.03 5.47", "Mg 3.44 5.96 5.47", "Mg 6.01 4.48 5.47", "Mg 0.87 1.51 5.47", "Mg 0.87 7.44 5.45", "Mg -1.70 2.99 5.45", "Mg 3.41 2.95 5.33", "Mg 5.98 7.40 5.33", "Mg 5.98 1.46 5.32", "Mg 3.41 8.88 5.32", "Mg 0.84 4.43 5.32", "Mg -1.73 5.91 5.32", "O 4.28 4.45 4.21", "O 1.71 0.00 4.21", "O -0.86 7.42 4.21", "O 6.85 2.97 4.21", "O 1.71 5.93 4.21", "O 9.42 1.48 4.21", "O 4.28 1.49 4.15", "O 4.28 7.42 4.15", "O 1.72 2.97 4.15", "O -3.43 5.94 4.15", "O 6.85 0.00 4.15", "O -0.86 4.45 4.14"]}, "run_times": ["r²SCAN+rVV10 relaxation of the starting surface in our DFT code, with other functionals' single points (84 atoms): 202 s on 16 vCPUs (AMD EPYC).", "r²SCAN+rVV10 relaxations of a gas in our DFT code, with other functionals' single points, 3 runs (2 to 3 atoms): 746 to 1,851 s each on 8 vCPUs (AMD EPYC, Intel Xeon).", "relaxations with the treatment undone, on the learned potential PET-MAD-S (1.6): 14 s on 16 vCPUs (Intel Xeon 6975P-C).", "HSE06 single points in our DFT code, from r²SCAN+rVV10's states (84 atoms): 457 s on 32 vCPUs (AMD EPYC).", "basin hopping on the learned potentials PET-MAD-XS and PET-MAD-S (1.6), 3 runs (100 atoms): 3,118 to 5,382 s each on 16 vCPUs (AMD EPYC, Intel Xeon).", "random changes to structures, with no calculation: 6 s on 4 vCPUs (Intel Xeon).", "relaxations with a learned potential, and not DFT, 2 runs (100 atoms): 3 to 31 s each on one shared H100.", "r²SCAN+rVV10 relaxations of a coverage's candidates in our DFT code, with other functionals' single points (100 atoms): 1,822 s on 16 vCPUs (Intel Xeon).", "r²SCAN+rVV10 relaxations of the surfaces that products leave behind, in our DFT code, with other functionals' single points (97 atoms): 1,056 s on 16 vCPUs (Intel Xeon).", "HSE06 single points in our DFT code, from r²SCAN+rVV10's states (100 atoms): 53 s on one H100."]}